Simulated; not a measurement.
{"formula": "CaAgIrF6", "space_group": "P-31c", "property": "Bader charges", "method": {"name": "r²SCAN, with Bader's analysis of the density", "program": "our DFT code", "known_error": "In our tests on over 100 crystals, our DFT code's and VASP's mean charges of an element differed by 0.01 e in the median, and by about 0.3 e at most, in perchlorates, where our DFT code's match a calculation with all the electrons."}, "notes": ["A Bader charge is not an oxidation state: in a salt it's usually smaller, and in an alloy it also counts how the atoms share the space.", "Our own script averages the atoms' charges, and gives any maximum of the density on a bond between two like atoms of a non-metal or metalloid to those atoms.", "The values leave out spin–orbit coupling.", "The remaining notes are on the crystal's structure and ground state.", "r²SCAN puts Cu's and Ag's filled d levels too high, so such a compound's gap is typically 1 to 2 eV too narrow, and can close.", "With spin–orbit coupling a gap in r²SCAN is usually too narrow, so it needn't be nearer the real one than the gap without."], "structure": {"cell": {"a": 5.784, "c": 9.377}, "sites": [["Ag", "2b", 0, 0, 0], ["Ca", "2c", "1/3", "2/3", 0.25], ["Ir", "2d", "2/3", "1/3", 0.25], ["F", "12i", 0.0327, 0.3747, 0.636]], "relaxed_in": "r²SCAN", "starting_structure": "a calculated one from the Alexandria database"}, "values": {"mean_charges_e": {"Ag": 0.83, "Ca": 1.7, "Ir": 1.7, "F": -0.71}, "mean_basin_volumes_Å3": {"Ag": 20.3, "Ca": 12.3, "Ir": 14.6, "F": 14.7}}, "ground_state": {"method": "r²SCAN", "program": "our DFT code", "energy_above_hull_meV_per_atom": 74, "magnetic_order": "none"}, "run_times": {"this_property": ["Our DFT code, r²SCAN single point with Bader charges (18 atoms, 196 k-points): 18 s on 4 vCPUs (AMD EPYC)."]}}